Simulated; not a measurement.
{"material": "amorphous Zr₂Al₂O₇", "defect": "F in place of O", "method": "These results are calculated by density functional theory, in the hybrid HSE06 unless a key names another functional. The film is modelled by 6 periodic cells, with no surface, which were chosen from 8 for a low energy and a wide gap. First the learned potential PET-MAD-S 1.6 quenched them from the melt at about 60 K/ps, with springs to keep hot anions from pairing. r²SCAN then aged each by keeping whichever of over 100 local disturbances lowered it, and r²SCAN+rVV10 relaxed it to zero stress. Plain r²SCAN then relaxed its atoms once more. Each site is a random O atom of a cell. The film only relaxes about the defect, and isn't melted or annealed with it, so an impurity that was there during growth may be bonded otherwise. Our plane-wave PAW DFT code relaxed each charge at fixed volume and spin, first in r²SCAN (500 eV) from distorted starts and from the neighbouring charges' structures, and then in HSE06 (450 eV) from the best of those, at Γ. Spin–orbit coupling and zero-point motion are left out. Charged cells have Kumagai and Oba's correction, and vertical levels that of Gake et al., both in our own code, with the film's dielectric constants from perturbation theory in r²SCAN, at Γ in one to three of its cells.", "known_error": "In our tests, mostly on vacancies, H and main-group guests in oxides and nitrides, a site's thermodynamic level in HSE06 moved by 0.05 eV in VASP at the same structures (root mean square), by 0.2 in a cell four times as large, and by 0.2 with 60% more starts, which moved a mean of six sites by 0.1. Most hardly moved, and a few by 1 eV or more. Those starts moved HSE06's vertical levels by 0.4 eV, and formation energies in both HSE06 and r²SCAN by 0.2, apart from two sites in Si₃N₄. Where we compared them, HSE06's gaps of such cells lay from about 1.5 eV under measured ones (SiO₂ and AlN) to about 1 over (Nb₂O₅), so whether a level near an edge is in a real film's gap isn't settled.", "check_against_measurements": "In HSE06, eleven vertical levels in amorphous oxides were 0.9 eV from measured absorption, photoemission and detrapping energies (root mean square), which misses our bar of 0.6, though an absorption also has the attraction that these leave out. The error in a change was 1.2 eV, against 2.1 for predicting none. HSE06's thermodynamic levels in two silicate glasses failed against redox potentials in melts: under 80% of pairs were in order, and changes were worse than predicting none. A melt compensates each charge and these cells don't, and the errors follow the defect's charge, by about 1 eV for each unit.", "definitions": "A level is the Fermi level at which two relaxed charges are equal in energy, whatever barrier lies between them. A vertical level keeps the atoms of its first charge, and has no attraction between electron and hole. Each method's edges are its own highest filled and lowest empty levels of the same cell with nothing added. They can be tail states, and they and the film's own traps can lie on the miscoordinated atoms that a fast quench leaves. U is the level at which a charge gains an electron less that at which it loses one. It is given only at sites where every carrier is on or beside the defect, so its mean needn't be the difference of the mean levels. A carrier counts as spread if under about half of it lies in a sphere of 15 atoms' volume. So small a cell can't hold a shallow, hydrogen-like state. A state with no unpaired electron is spin-restricted. Each method has its own state of each charge, which is the lowest that it found, except that one with a spread carrier has to be 0.7 eV lower to count, and one with a carrier trapped elsewhere 0.5 eV. Charges that weren't tried can be lower, as the film itself can trap further carriers. A bond is any contact within 0.45 Å of the covalent radii's sum that no third atom bridges at over 80°. Formation energies have the Fermi level at the method's own valence edge, and exchange atoms with F₂ molecules and O₂ molecules. They leave out what the glass itself gained, where undoing the defect shows a gain.", "charges_tried": ["+1", "0", "−1"], "sites": 6, "levels": [{"charges": "+1/0", "above_valence_edge_in_hse06_ev": {"mean": 4.42, "standard_deviation": 0.27, "sites": 6}, "below_conduction_edge_in_hse06_ev": {"mean": 0.85, "standard_deviation": 0.14, "sites": 6}, "above_valence_edge_by_site_in_hse06_ev": [4.62, 4.58, 4.38, 4.44, 3.9, 4.61], "above_valence_edge_where_all_carriers_are_on_or_beside_the_defect_in_hse06_ev": {"mean": 4.53, "standard_deviation": 0.13, "sites": 2}, "above_valence_edge_in_r2scan_ev": {"mean": 3.56, "standard_deviation": 0.31, "sites": 6}, "notes_on_hse06": ["At 4 of the 6 sites a carrier lies mainly on the film's atoms beyond the defect's first neighbours at charge 0, in a trap that the film has anyway or that the defect made.", "At 2 of the 6 sites the spin changes on the atoms beside the F, and hardly on the F itself."]}, {"charges": "0/−1", "above_valence_edge_in_hse06_ev": {"mean": 4.81, "standard_deviation": 0.45, "sites": 6}, "below_conduction_edge_in_hse06_ev": {"mean": 0.46, "standard_deviation": 0.35, "sites": 6}, "above_valence_edge_by_site_in_hse06_ev": [5.41, 4.49, 4.8, 4.41, 4.45, 5.32], "above_valence_edge_where_all_carriers_are_on_or_beside_the_defect_in_hse06_ev": {"mean": 5.41, "sites": 1}, "above_valence_edge_in_r2scan_ev": {"mean": 3.92, "standard_deviation": 0.33, "sites": 6}, "notes_on_hse06": ["At 3 of the 6 sites a carrier lies mainly on the film's atoms beyond the defect's first neighbours at charge 0 and −1, in a trap that the film has anyway or that the defect made.", "At 1 of the 6 sites the spin changes on the atoms beside the F, and hardly on the F itself.", "At 1 of the 6 sites a carrier lies mainly on the film's atoms beyond the defect's first neighbours at charge −1, in a trap that the film has anyway or that the defect made.", "At 1 of the 6 sites a carrier lies mainly on the film's atoms beyond the defect's first neighbours at charge 0, in a trap that the film has anyway or that the defect made."]}, {"charges": "+1/−1", "above_valence_edge_in_hse06_ev": {"mean": 4.62, "standard_deviation": 0.32, "sites": 6}, "below_conduction_edge_in_hse06_ev": {"mean": 0.65, "standard_deviation": 0.19, "sites": 6}, "above_valence_edge_by_site_in_hse06_ev": [5.01, 4.54, 4.59, 4.42, 4.18, 4.97], "above_valence_edge_where_all_carriers_are_on_or_beside_the_defect_in_hse06_ev": {"mean": 4.99, "standard_deviation": 0.03, "sites": 2}, "above_valence_edge_in_r2scan_ev": {"mean": 3.74, "standard_deviation": 0.28, "sites": 6}, "notes_on_hse06": ["At 4 of the 6 sites a carrier lies mainly on the film's atoms beyond the defect's first neighbours at charge −1, in a trap that the film has anyway or that the defect made."]}], "vertical_levels": [{"from_charge": "0", "to_charge": "+1", "above_valence_edge_in_hse06_ev": {"mean": 3.46, "standard_deviation": 0.11, "sites": 2}, "below_conduction_edge_in_hse06_ev": {"mean": 1.9, "standard_deviation": 0.15, "sites": 2}, "above_valence_edge_by_site_in_hse06_ev": [3.54, null, null, 3.39, null, null], "notes_on_hse06": ["At 4 of the 6 sites there is no value, as a carrier lay away from the defect, the orbital nearest the gap wasn't the defect's, the changed state wasn't found on it, or a calculation failed. The mean leaves such sites out."]}, {"from_charge": "−1", "to_charge": "0", "above_valence_edge_in_hse06_ev": {"mean": 3.35, "standard_deviation": 1.14, "sites": 2}, "below_conduction_edge_in_hse06_ev": {"mean": 2.14, "standard_deviation": 1.06, "sites": 2}, "above_valence_edge_by_site_in_hse06_ev": [4.15, null, null, null, null, 2.55], "notes_on_hse06": ["At 4 of the 6 sites there is no value, as a carrier lay away from the defect, the orbital nearest the gap wasn't the defect's, the changed state wasn't found on it, or a calculation failed. The mean leaves such sites out."]}], "u_by_charge_in_hse06_ev": {"0": {"mean": 0.78, "sites": 1}}, "states_in_hse06": [{"charge": "+1", "sites_where_it_is_the_lowest_of_the_charges_tried_somewhere_in_the_gap": 6, "sites_by_unpaired_electrons": {"0": 6}, "bonds_of_the_added_F": {"Al": {"mean_number": 1.7, "mean_length_angstrom": 1.94}, "Zr": {"mean_number": 1.3, "mean_length_angstrom": 2.28}}, "formation_energy_in_hse06_ev": {"mean": -3.39, "standard_deviation": 0.33, "sites": 6}, "formation_energy_in_r2scan_ev": {"mean": -2.56, "standard_deviation": 0.31, "sites": 6}}, {"charge": "0", "sites_by_where_its_carriers_lie": {"some trapped elsewhere in the film": 4, "on or beside the defect": 2}, "sites_where_it_is_the_lowest_of_the_charges_tried_somewhere_in_the_gap": 4, "sites_by_unpaired_electrons": {"1": 6}, "sites_by_element_with_most_spin": {"Zr": 6}, "the_guests_spin_and_bonds_are_of": "the 2 of these sites with no carrier elsewhere", "spin_on_the_added_F_where_the_state_has_unpaired_electrons": {"mean": 0.04, "standard_deviation": 0.01, "sites": 2}, "bonds_of_the_added_F": {"Al": {"mean_number": 1.5, "mean_length_angstrom": 1.84}, "Zr": {"mean_number": 1.5, "mean_length_angstrom": 2.29}}, "formation_energy_in_hse06_ev": {"mean": 1.03, "standard_deviation": 0.32, "sites": 6}, "formation_energy_in_r2scan_ev": {"mean": 1.0, "standard_deviation": 0.35, "sites": 6}}, {"charge": "−1", "sites_by_where_its_carriers_lie": {"some trapped elsewhere in the film": 4, "on or beside the defect": 2}, "sites_where_it_is_the_lowest_of_the_charges_tried_somewhere_in_the_gap": 6, "sites_by_unpaired_electrons": {"0": 4, "2": 2}, "sites_by_element_with_most_spin": {"Zr": 2}, "the_guests_spin_and_bonds_are_of": "the 2 of these sites with no carrier elsewhere", "bonds_of_the_added_F": {"Al": {"mean_number": 1.5, "mean_length_angstrom": 1.86}, "Zr": {"mean_number": 1.5, "mean_length_angstrom": 2.3}}, "formation_energy_in_hse06_ev": {"mean": 5.84, "standard_deviation": 0.62, "sites": 6}, "formation_energy_in_r2scan_ev": {"mean": 4.93, "standard_deviation": 0.56, "sites": 6}}], "film": {"cells": 6, "atoms_in_a_cell": {"Al": 20, "O": 70, "Zr": 20}, "atoms_of_all_its_cells_by_number_of_bonds_in_r2scan": {"Al": {"4": 47, "5": 56, "6": 17}, "O": {"2": 7, "3": 295, "4": 111, "5": 7}, "Zr": {"5": 6, "6": 38, "7": 58, "8": 18}}, "density_in_r2scan_rvv10_g_per_cm3": 4.6, "static_dielectric_constant_in_r2scan": 15.85, "electronic_dielectric_constant_in_r2scan": 3.96, "gap_in_hse06_ev": 5.27, "gap_in_r2scan_ev": 4.08, "cells_found_to_trap_one_hole_stably_with_nothing_added_in_hse06": "6 of 6", "level_of_that_hole_above_valence_edge_in_hse06_ev": {"mean": 0.92, "standard_deviation": 0.11, "sites": 6}, "cells_found_to_trap_one_electron_stably_with_nothing_added_in_hse06": "6 of 6", "level_of_that_electron_above_valence_edge_in_hse06_ev": {"mean": 4.69, "standard_deviation": 0.18, "sites": 6}}, "run_times": ["a batch of r²SCAN relaxations in our DFT code, 71 runs (110 atoms): 10 to 466 s each on 16 vCPUs (AMD EPYC).", "a batch of HSE06 relaxations in our DFT code, 35 runs (2 to 110 atoms): 12 to 728 s each on 16 vCPUs (AMD EPYC).", "a batch of HSE06 single points in our DFT code, 3 runs (110 atoms): 36 to 204 s each on 16 vCPUs (AMD EPYC)."]}